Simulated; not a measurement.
{"formula": "LiMgAuSn", "space_group": "F-43m", "property": "plasma frequency and Fermi velocity", "method": {"name": "r²SCAN", "program": "The DFT code and BoltzTraP2 26.3.1", "known_error": "In our tests on 28 metals, its plasma frequencies missed the measured ones by 13% in the median and were mostly too high, most of all in the magnets Fe and FeSn, at 1.7 and 2.6 times the measured."}, "notes": ["BoltzTraP2 interpolated the bands from 1540 irreducible k-points. The sums over the Fermi surface are at 300 K, without spin–orbit coupling. The plasma frequency is Drude's, unscreened. All electrons are taken to have one mean free path λ, which isn't calculated. Correlations that make electrons heavier are left out."], "values": {"plasma_frequency_eV": 3.93, "rms_fermi_velocity_1e5_m_per_s": 9.02, "resistivity_times_mean_free_path_1e-16_ohm_m2": 31.3}, "structure": {"cell": {"a": 6.626}, "sites": [["Li", "4a", 0, 0, 0], ["Mg", "4c", 0.25, 0.25, 0.25], ["Au", "4b", 0.5, 0.5, 0.5], ["Sn", "4d", 0.75, 0.75, 0.75]], "relaxed_in": "r²SCAN", "starting_structure": "a calculated one from the Materials Project"}, "ground_state": {"method": "r²SCAN", "program": "dft", "energy_above_hull_meV_per_atom": 72, "magnetic_order": "none"}, "notes_on_the_results": {"notes": ["On their own k-mesh, these sums have 0.13 states per eV and atom at the Fermi level."]}, "run_times": {"this_property": ["r²SCAN single point with band energies, 8 runs (4 atoms, 9×9×9 k-mesh): from 11 s (bands at 45 k-points) to 24 s (bands at 624 k-points) on 4 vCPUs (AMD EPYC), summing to 2.3 min.", "r²SCAN single point with band energies (4 atoms, 9×9×9 k-mesh, bands at 1,540 k-points): 13 s on 16 vCPUs (AMD EPYC).", "BoltzTraP2, band interpolation and Boltzmann transport, 5 runs (4 atoms, 4 bands): from 7 s (104 irreducible k-points) to 41 s (1,540 irreducible k-points) on 4 vCPUs (AMD EPYC), summing to 78 s.", "Together these used 18 vCPU-minutes."]}}